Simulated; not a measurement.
{"formula": "Bi2Cu2InO4S2", "space_group": "I4/mmm", "property": "Bader charges", "method": {"name": "r²SCAN+rVV10, with Bader's analysis of the density", "program": "our DFT code", "known_error": "In our tests on over 100 crystals, our DFT code's and VASP's mean charges of an element differed by 0.01 e in the median, and by about 0.3 e at most, in perchlorates, where our DFT code's match a calculation with all the electrons."}, "notes": ["A Bader charge is not an oxidation state: in a salt it's usually smaller, and in an alloy it also counts how the atoms share the space.", "Our own script averages the atoms' charges, and gives any maximum of the density on a bond between two like atoms of a non-metal or metalloid to those atoms.", "Electrons between the atoms, as in an electride, count as an atom's unless the density has a maximum there.", "The values leave out spin–orbit coupling.", "The remaining notes are on the crystal's structure and ground state.", "r²SCAN binds monovalent Cu in oxides too weakly against divalent Cu and the metal, by about 0.1 eV for each Cu atom in our test against measurement. So it makes Cu₂O unstable against CuO and Cu, though the real one is stable."], "structure": {"cell": {"a": 3.776, "c": 23.642}, "sites": [["Bi", "4e", 0, 0, 0.3958], ["Cu", "4d", 0, 0.5, 0.25], ["In", "2a", 0, 0, 0], ["O", "8g", 0, 0.5, 0.0557], ["S", "4e", 0, 0, 0.1922]], "relaxed_in": "r²SCAN+rVV10", "starting_structure": "a calculated one from the Alexandria database"}, "values": {"mean_charges_e": {"Bi": 1.84, "Cu": 0.55, "In": 2.02, "O": -1.25, "S": -0.9}, "mean_basin_volumes_Å3": {"Bi": 19.4, "Cu": 11.8, "In": 11.5, "O": 12.4, "S": 22.5}}, "ground_state": {"method": "r²SCAN+rVV10", "program": "our DFT code", "energy_above_hull_meV_per_atom": 34, "magnetic_order": "none"}, "notes_on_the_results": {"notes": ["The remaining notes are on the crystal's structure and ground state.", "The ground state's Fermi level lies about 0.3 eV below a gap of about 1.1 eV, with 1 hole between them for every 11 atoms."]}, "run_times": {"this_property": ["Our DFT code, r²SCAN+rVV10 single point with Bader charges (11 atoms, 675 k-points): 12 s on 16 vCPUs (AMD EPYC)."]}}